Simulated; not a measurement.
{"formula": "RbTl2WCl8", "space_group": "P2/m", "property": "band gap", "method": {"name": "HSE06, without phonons or spin–orbit coupling", "program": "dft", "known_error": "In our one test on a magnet of a 4d or 5d metal HSE06's gap was about 2 eV wider than the measured one, and in 44 magnetic insulators of 3d metals it missed by 0.7 eV on average."}, "notes": ["Whether the gap is direct is judged in the zone of the magnetic cell, which is twice as large as the crystal's primitive cell and folds its bands.", "Spin–orbit coupling, which is left out, may narrow this gap.", "In our tests on 202 insulators with thallium, it took 0.15 eV off the gap in the median, and up to 1.0.", "An atomic sphere holds only a third to three quarters of a 4d or 5d ion's spin.", "The remaining notes are on the crystal's structure and ground state.", "The magnetic orders were compared without spin–orbit coupling, which is strong on W, and can change which is lowest.", "r²SCAN+U+rVV10 can choose the wrong magnetic order, or give one to a crystal that really has none."], "caution": "The crystal's structure or ground state is in some doubt; see the notes after the results.", "structure": {"cell": {"a": 5.738, "b": 9.388, "c": 7.166, "beta": 110.45}, "sites": [["Rb", "1a", 0, 0, 0], ["Tl", "2l", 0.5, 0.2319, 0.5], ["W", "1b", 0, 0.5, 0], ["Cl", "2m", 0.3963, 0, 0.7224], ["Cl", "2n", 0.414, 0.5, 0.192], ["Cl", "4o", 0.0633, 0.3191, 0.7904]], "relaxed_in": "r²SCAN+U+rVV10 (U = 3 eV on W)", "starting_structure": "a calculated one from the Alexandria database"}, "values": {"band_gap_eV": 1.29, "gap_type": "indirect, but nearly direct", "least_direct_gap_eV": 1.32, "band_gap_with_spin_orbit_eV": null, "sizes_of_the_largest_moments_within_atomic_spheres_μB": {"W": 0.62}}, "ground_state": {"method": "r²SCAN+U+rVV10", "program": "dft", "energy_above_hull_meV_per_atom": 103, "band_gap_eV": 0.83, "band_gap_with_spin_orbit_eV": 0.85, "magnetic_order": "antiferromagnetic"}, "notes_on_the_results": {"notes": ["HSE06 with spin–orbit coupling isn't set up here for magnets. The change that the coupling makes in r²SCAN+U+rVV10 would leave a gap of 1.31 eV, but what it does to this partly filled shell there needn't hold in HSE06.", "The remaining notes are on the crystal's structure and ground state.", "The gap in r²SCAN+U+rVV10 may be too narrow, but a U on Mo or W can also open a gap in a crystal that is really a metal."]}, "run_times": {"this_property": ["HSE06 single point with band energies, 2 runs (24 atoms, 18 k-points, bands at 7 k-points, spin-polarised): 96 s to 2.1 min each on 32 vCPUs (Intel Xeon).", "PBEsol+U single point, 2 runs (24 atoms, 4 k-points, spin-polarised): 11 to 14 s each on 4 vCPUs (Intel Xeon).", "PBEsol+U search for the lowest filling of the orbitals (24 atoms, 4 k-points, spin-polarised, light settings): 1.9 min on 4 vCPUs (Intel Xeon).", "Together these used 2.1 vCPU-hours."]}}